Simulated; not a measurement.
{"formula": "MgSe0.889S0.111", "space_group": "F-43m", "property": "random alloy", "of": {"alloy": "MgSe1-xSx", "x": 0.111}, "method": {"name": "r²SCAN+rVV10 on a special quasirandom cell of 90 atoms, at 0 K and without the entropy of mixing; the gap is HSE06's without spin–orbit coupling, self-consistent on one k-point, plus what a dense mesh adds in the end members, and with degenerate band edges averaged", "program": "The DFT code, and icet 4.0 for the arrangement", "known_error": "In our tests on 14 alloys of tetrahedral semiconductors, the gap (with spin–orbit coupling, where that was calculated) was on average 0.2 eV narrower than the measured one (mostly at low temperature); outside the nitrides the bowing was on average 0.1 eV off, and usually too small; and six alloys' interaction parameters lay on average 0.03 eV from those fitted to phase diagrams, usually above."}, "notes": ["The distances are means over each shared site's 4 nearest atoms.", "The formation energy is relative to hcp Mg, trigonal Se and orthorhombic S₈."], "structure": {"cell": {"a": 5.896}, "sites": [["Mg", "4a", 0, 0, 0], [{"Se": 0.889, "S": 0.111}, "4c", 0.25, 0.25, 0.25]], "relaxed_in": "r²SCAN+rVV10", "starting_structure": "one between the relaxed MgSe and MgS, both begun in the structure of MgSe, which is a calculated one from the Open Quantum Materials Database"}, "values": {"band_gap_eV": 3.71, "band_gap_with_spin_orbit_eV": 3.6, "gap_type": "direct", "valence_top_at": "Γ", "conduction_bottom_at": "Γ", "bowing_at_this_x_eV": 0.6, "end_members_gaps_in_this_structure_eV": {"MgSe": 3.67, "MgS": 4.57}, "mixing_energy_meV_per_atom": 2.1, "interaction_parameter_eV_per_shared_site": 0.042, "formation_energy_eV_per_atom": -1.469, "density_g_per_cm3": 3.18, "volume_Å3_per_atom": 25.63, "volume_above_vegards_law_percent": 0.0, "mean_nearest_neighbour_distances_Å": {"Mg–Se": 2.56, "Mg–S": 2.47}}, "ground_state": {"method": "r²SCAN+rVV10", "program": "dft", "energy_above_hull_meV_per_atom": 30}, "notes_on_the_results": {"notes": ["The gap with spin–orbit coupling is HSE06's, less the 0.11 eV that the coupling takes from r²SCAN+rVV10's gap in this cell.", "Among measured and predicted phases the hull is of MgSe (Fm-3m) and MgS (Fm-3m), and lies 28 meV per atom below the end members in this structure, from which the mixing energy is taken.", "The structure is the supercell's average, in MgSe's symmetry, and the atoms lie up to 0.13 Å from its sites. A learned potential took the relaxation's first steps, and DFT finished it."]}, "run_times": {"this_property": ["r²SCAN+rVV10 single point, 2 runs (2 atoms): 4 s (6×6×6 k-mesh, spin-polarised) and 6 s (9×9×9 k-mesh) on 4 vCPUs (Intel Xeon).", "r²SCAN+rVV10 relaxation (2 atoms, 6×6×6 k-mesh, 4 steps): 7 s on 4 vCPUs (Intel Xeon).", "r²SCAN+rVV10 single point with band energies, 2 runs (2 atoms, 6×6×6 k-mesh): 3 s (bands at 2 k-points) and 4 s (bands at 45 k-points) on 4 vCPUs (AMD EPYC).", "The learned potential PET-MAD, first guess at the structure, which DFT may not use (2 atoms): 14 s on 4 vCPUs (AMD EPYC).", "r²SCAN+rVV10 single point, 4 runs (2 atoms): from 4 s (6×6×6 k-mesh, spin-polarised) to 10 s (360 k-points) on 4 vCPUs (AMD EPYC), summing to 28 s.", "r²SCAN+rVV10 relaxation (2 atoms, 6×6×6 k-mesh, 4 steps): 6 s on 4 vCPUs (AMD EPYC).", "r²SCAN+rVV10 relaxation (90 atoms, 2×2×2 k-mesh, 2 steps): 67 s on 16 vCPUs (AMD EPYC).", "r²SCAN+rVV10 single point with band energies, 4 runs (2 atoms): from 4 s (6×6×6 k-mesh, bands at 9 k-points) to 6 s (45 k-points, bands at 3 k-points) on 4 vCPUs (AMD EPYC), summing to 20 s.", "r²SCAN+rVV10 single point with band energies (90 atoms, 1 k-point, bands at 1 k-point): 16 s on 16 vCPUs (Intel Xeon).", "The learned potential PET-MAD, relaxations of the shaken end members, with the choice of their supercell (90 atoms): 65 s on 4 vCPUs (AMD EPYC).", "HSE06 single point with band energies, 4 runs (2 atoms, bands at 3 k-points): from 5 s (5×5×5 k-mesh) to 9 s (45 k-points) on 16 vCPUs, summing to 27 s.", "icet and the learned potential PET-MAD, search for a special quasirandom structure, and its relaxation to start DFT from (90 atoms): 56 s on 4 vCPUs (AMD EPYC).", "r²SCAN+rVV10+SOC single point with band energies, 2 runs (2 atoms, 45 k-points, bands at 3 k-points): 6 to 9 s each on 4 vCPUs (AMD EPYC).", "r²SCAN+rVV10+SOC single point with band energies (90 atoms, 1 k-point, bands at 1 k-point): 2.6 min on 16 vCPUs (AMD EPYC).", "HSE06 single point with unfolded bands (90 atoms, 1 k-point, bands at 1 k-point): 9.2 min on 32 vCPUs (AMD EPYC).", "Together these used 6.3 vCPU-hours.", "Its runs, timed or not, include those on its pure end members."]}}